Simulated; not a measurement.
{"formula": "YNiRuB2", "space_group": "I-4m2", "property": "orbital make-up of the electronic states", "method": {"name": "r²SCAN, with Löwdin's projections of the states", "program": "our DFT code", "known_error": "In our tests on 61 crystals, our DFT code and VASP agreed within 0.05 eV on a centre and 1 point on a share nine times in ten, but another choice of orbitals often changes a share by 10 to 60% of itself, and typically moves a centre by 0.1 eV, or by 0.3 for an early metal's d and 0.7 for a metal's p."}, "notes": ["Our DFT code projects the states on free atoms' orbitals, made orthogonal by Löwdin's method, and our own script averages over energy, so counts and shares are approximate.", "A shell's centre is the mean energy of the middle 80% of its filled states, over all its element's atoms, and its marks are the means around their 10% and 90% points. Its count includes its share of the bonds, so a formally empty shell has one too.", "Energies are from the Fermi level, and states are counted down to −12 eV, or −17 for Y 4d and B 2p. A shell may have gaps between its marks, so its centre is a mean and needn't be a level. Weight in a distant band can pull a mark far out, and the centre too.", "Densities of states are of both spins, and are converged to about 5%, except beside narrow peaks and in dips. Those at the Fermi level are averaged over about 0.1 eV, so beside a steep edge they take in its tail.", "The rest of the states lies in shells that aren't named, such as most elements' outer s, or in no orbital, as between the atoms. Most metals' empty p shells aren't projected on, so their neighbours' counts and shares take in part of that weight.", "The d shell of Y is wide enough to take in part of the neighbours' states, so its weight in the filled states and at the Fermi level can be too high."], "structure": {"cell": {"a": 3.67, "c": 9.578}, "sites": [["Y", "2a", 0, 0, 0], ["Ni", "2c", 0, 0.5, 0.25], ["Ru", "2d", 0, 0.5, 0.75], ["B", "4e", 0, 0, 0.3527]], "relaxed_in": "r²SCAN", "starting_structure": "a calculated one from the Alexandria database"}, "values": {"filled_shells": {"Y 4d": {"electrons_per_atom": 1.9, "centre_eV": -3.23, "lower_mark_eV": -7.9, "upper_mark_eV": -0.4}, "Ni 3d": {"electrons_per_atom": 8.7, "centre_eV": -2.78, "lower_mark_eV": -4.7, "upper_mark_eV": -1.4}, "Ru 4d": {"electrons_per_atom": 7.3, "centre_eV": -3.51, "lower_mark_eV": -6.6, "upper_mark_eV": -1.1}, "B 2p": {"electrons_per_atom": 2.5, "centre_eV": -3.65, "lower_mark_eV": -6.0, "upper_mark_eV": -1.2}}, "states_at_the_fermi_level_per_eV_per_atom": 0.3, "mean_states_per_eV_per_atom_in_ranges_from_the_fermi_level": {"−1.5 to 0 eV": 0.47, "−0.3 to 0 eV": 0.35, "0 to 0.3 eV": 0.33, "0 to 1.5 eV": 0.46}, "shares_at_the_fermi_level_percent": {"Y 4d": 31, "Ru 4d": 27, "B 2p": 22, "Ni 3d": 10, "the rest": 9}, "states_at_the_fermi_level_per_eV_per_atom_of_its_element": {"Y 4d": 0.47, "Ni 3d": 0.15, "Ru 4d": 0.41, "B 2p": 0.17}}, "ground_state": {"method": "r²SCAN", "program": "our DFT code", "energy_above_hull_meV_per_atom": 21, "magnetic_order": "none"}, "notes_on_the_results": {"notes": ["Within 1.5 eV of the Fermi level the density of states, per eV and atom and averaged over about 0.1 eV, is highest (1.00) at −1.40 eV. Within 1.5 eV of the Fermi level it is lowest (0.21) at −0.55 eV."]}, "run_times": {"this_property": ["Our DFT code, r²SCAN single point with density of states (5 atoms, 10×10×10 k-mesh, 19×19×19 k-mesh for the density of states): 42 s on 4 vCPUs (AMD EPYC)."]}}